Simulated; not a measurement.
{"formula": "CuInS2", "space_group": "P-4m2", "property": "pair of antisites", "of": {"defect": "Cu and In on each other's sites", "charge": 0}, "method": {"name": "r²SCAN supercell, relaxed in a fixed cell", "program": "dft", "known_error": "It wasn't checked against measurement; in seven tests a larger cell changed it by up to 0.34 eV, and may change it by more where the two atoms aren't neighbours or leave their sites."}, "notes": ["Two nearby atoms of unlike elements, from among Cu and In, were exchanged in a supercell of 64 atoms that repeats every 11.1 Å, and all atoms were relaxed in the fixed cell.", "Only the neutral defect was calculated, though in a crystal with a gap a charged one may cost less.", "The remaining notes are on the crystal's structure and ground state.", "r²SCAN puts Cu's and Ag's filled d levels too high, so such a compound's gap is typically 0.6 to 1.1 eV too narrow, and can close."], "structure": {"cell": {"a": 3.932, "c": 5.489}, "sites": [["Cu", "1a", 0, 0, 0], ["In", "1c", 0.5, 0.5, 0.5], ["S", "2g", 0, 0.5, 0.222]], "relaxed_in": "r²SCAN", "starting_structure": "a calculated one from the Open Quantum Materials Database"}, "values": {"energy_to_exchange_two_nearby_atoms_eV": 0.99}, "ground_state": {"method": "r²SCAN", "program": "dft", "energy_above_hull_meV_per_atom": 0, "magnetic_order": "none"}, "notes_on_the_results": {"notes": ["The pair is Cu–In (3.91 Å), whose exchange takes 0.99 eV.", "The mean distance to the atoms that were nearest to each site goes from 2.31 to 2.50 Å with In on Cu's site and from 2.49 to 2.31 Å with Cu on In's site.", "The crystal's gap in r²SCAN is 0.32 eV, and the swap leaves 2.0 electrons in it, about 0.1 eV above the valence band (from 0.0 to 1.4 eV in this cell).", "A learned potential (PET-OMat) gave DFT its first guess, and found no other low minimum by pushing the atoms around this pair, leaving aside any in which it goes back."]}, "run_times": {"this_property": ["The learned potential PET-OMat, relaxations of a supercell with an antisite pair (64 atoms, 1 defect position): 21 s on 16 vCPUs (AMD EPYC).", "r²SCAN relaxation in a fixed cell, 2 runs (64 atoms, 2×2×2 k-mesh, 4 steps): 2.9 to 4.6 min each on 16 vCPUs (AMD EPYC).", "r²SCAN single point, 3 runs (64 atoms): from 2.0 min (32 k-points) to 2.9 min (2×2×2 k-mesh, spin-polarised) on 16 vCPUs (AMD EPYC), summing to 7.0 min.", "r²SCAN single point (4 atoms, 128 k-points): 2 s on 4 vCPUs (Intel Xeon).", "Together these used 4.0 vCPU-hours.", "Its runs, timed or not, include those on the perfect crystal."]}}